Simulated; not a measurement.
{"formula": "La6Co2Al", "space_group": "Immm", "property": "relaxed structure and formation energy", "method": {"name": "r²SCAN", "program": "dft", "known_error": "On alloys and other crystals with few anions or none in our tests, it missed measured formation enthalpies by 0.05 eV per atom and volumes by 1.5% on average. Its competing phases and elements may have used any of our builds. Put on one zero, their energies agreed within 0.13 meV per atom in nine of ten, but about one magnetic run in fifty ended in another state."}, "notes": ["A learned potential took the relaxation's first steps, and DFT finished it. No distortion of lower symmetry was looked for, except any that an order of spins or orbitals brings, so the crystal may be unstable against one.", "The hull is built from a list of measured and predicted phases of these elements, in the same method. Most of those were relaxed by a learned potential and then loosely by DFT, which in a few left the potential's cell as it was.", "In our tests the cohesive energies of 22 transition metals missed by 0.4 eV per atom on average, and a compound carries its elements' errors in proportion.", "The states at the Fermi level are averaged over about 0.1 eV.", "A label such as La1 counts that element's sites, in the structure's order.", "The formation energy is relative to double hcp La, ferromagnetic fcc Co (lower in r²SCAN than its usual form) and fcc Al.", "Our list of phases has no other structure of this formula, so none was compared.", "r²SCAN puts the magnetic metals Cr, Fe and Co too low in energy beside many of their compounds, so one that has been made can seem unstable, most of all where that element is among its competing phases. In our tests, the formation energies of CoSb, Co₂P, Zr₂Co, HfCo₂, FeGe, FeSi and Cr₃Si lay about 0.1 to 0.2 eV per atom above measured ones, but those of Pt's alloys with Cr or Fe (CrPt₃, FePt, FePt₃ and Fe₃Pt) lay about as far below."], "values": {"formation_energy_eV_per_atom": -0.125, "energy_above_hull_meV_per_atom": 28, "cohesive_energy_eV_per_atom": 4.2, "band_gap_eV": 0.0, "states_at_fermi_level_per_eV_per_atom": 0.88, "unenhanced_sommerfeld_coefficient_mJ_per_K2_per_mol_of_atoms": 2.08, "density_g_per_cm3": 6.37, "volume_Å3_per_atom": 28.32, "magnetic_order": "none", "dimensions_of_bonding": 3, "is_polar": false, "nearest_neighbours_Å": {"La–Co": 2.47, "Co–Al": 2.69, "La–Al": 3.13}, "neighbours": {"La1": "2 Co at 2.47 and 3.37 Å, 2 Al at 3.13 and 3.55 Å and 8 La at 3.62 to 3.75 Å", "La2": "1 Co at 2.56 Å, 1 Al at 3.43 Å and 10 La at 3.48 to 3.98 Å [2 more Co at 3.50 Å]", "La3": "3 Co (1 at 2.95 and 2 at 3.04 Å), 2 Al at 3.30 and 3.88 Å and 10 La at 3.52 to 3.98 Å", "Co1": "4 La (2 at 2.47 and 2 at 2.95 Å) and 1 Al at 2.69 Å", "Co2": "8 La (2 at 2.56, 4 at 3.04 and 2 at 3.37 Å, the nearest two 85° apart) and 1 Co at 3.26 Å", "Al1": "12 La (4 at 3.43, 4 at 3.55 and 4 at 3.88 Å) [icosahedron]", "Al2": "2 Co at 2.69 Å (180° apart) and 8 La (4 at 3.13 and 4 at 3.30 Å)"}, "lowest_mixture_of_other_formulas": [{"formula": "La4Co", "space_group": "I4_1/amd", "share_of_atoms": 0.714, "formation_energy_eV_per_atom": -0.05, "structure_is_from": "Alexandria"}, {"formula": "CoAl", "space_group": "Pm-3m", "share_of_atoms": 0.159, "formation_energy_eV_per_atom": -0.537, "structure_is_from": "the Materials Project"}, {"formula": "La3Al", "space_group": "P6_3/mmc", "share_of_atoms": 0.127, "formation_energy_eV_per_atom": -0.259, "structure_is_from": "the Materials Project"}], "energy_above_that_mixture_meV_per_atom": 28}, "structure": {"cell": {"a": 9.344, "b": 10.309, "c": 10.584}, "sites": [["La", "8l", 0, 0.3026, 0.225], ["La", "8m", 0.186, 0, 0.168], ["La", "8n", 0.2994, 0.3294, 0], ["Co", "4g", 0, 0.2393, 0], ["Co", "4i", 0, 0, 0.3462], ["Al", "2b", 0, 0.5, 0.5], ["Al", "2d", 0.5, 0, 0.5]], "relaxed_in": "r²SCAN", "before_relaxation": {"source": "a calculated one from the Alexandria database", "space_group": "Immm", "cell": {"a": 9.425, "b": 10.206, "c": 10.598}, "sites": [["La", "8l", 0, 0.3036, 0.2293], ["La", "8m", 0.1858, 0, 0.1669], ["La", "8n", 0.2972, 0.3282, 0], ["Co", "4g", 0, 0.2341, 0], ["Co", "4i", 0, 0, 0.3559], ["Al", "2b", 0, 0.5, 0.5], ["Al", "2d", 0.5, 0, 0.5]]}}, "notes_on_the_results": {"notes": ["The relaxed crystal is itself among the listed phases, one from Alexandria.", "No lower state came from starting with parallel or opposed spins."]}, "run_times": {"relaxation_and_ground_state": ["The learned potential PET-OMat, first guess at the structure, which DFT may not use (18 atoms): 12 s on 4 vCPUs (AMD EPYC).", "r²SCAN single point, 2 runs (18 atoms): 29 s (96 k-points, light settings) and 71 s (3×3×3 k-mesh, spin-polarised) on 4 vCPUs (AMD EPYC).", "r²SCAN single point, 16 runs: from 10 s (18 atoms, 128 k-points, light settings) to 1.9 min (36 atoms, 64 k-points, spin-polarised, light settings) on 16 vCPUs (AMD EPYC), summing to 13 min.", "r²SCAN relaxation (18 atoms, 96 k-points, 7 steps): 41 s on 16 vCPUs (AMD EPYC).", "r²SCAN single point with band energies (18 atoms, 96 k-points, bands at 107 k-points): 41 s on 16 vCPUs (AMD EPYC).", "Together these used 4.0 vCPU-hours."]}}